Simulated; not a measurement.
{"formula": "AgCuRuO4", "space_group": "Imma", "property": "relaxed structure and formation energy", "method": {"name": "r²SCAN+U (U = 3 eV on Cu)", "program": "dft", "known_error": "On oxides, oxysalts and halides of mono- and divalent Cu in our tests, each left out of the fit of its elements' energies, it missed measured formation enthalpies by 0.02 eV per atom on average. Its competing phases and elements may have used one too. Put on one zero, their energies agreed within 0.13 meV per atom in nine of ten, but about one magnetic run in fifty ended in another state."}, "notes": ["A learned potential took the relaxation's first steps, and DFT finished it. No distortion of lower symmetry was looked for, except any that an order of spins or orbitals brings, so the crystal may be unstable against one.", "The hull is built from a list of measured and predicted phases of these elements, in the same method. Most of those were relaxed by a learned potential and then loosely by DFT, which in a few left the potential's cell as it was.", "The energies of the metals with a U, and of O₂, F₂ and Cl₂, each have a shift that is fitted to measured formation enthalpies.", "A label such as O1 counts that element's sites, in the structure's order.", "The formation energy is relative to fcc Ag, Cu's fitted energy, hcp Ru and O₂'s fitted energy.", "Our list of phases has no other structure of this formula, so none was compared.", "The calculation leaves out spin–orbit coupling, which is strong on Ru, and can change or remove the moments, and with them the order and any gap.", "r²SCAN+U can choose the wrong magnetic order, or give one to a crystal that really has none.", "Where Cu is beyond divalent, the gap and the moments can be false: r²SCAN with a U gave both to LaCuO₃, whose films are paramagnetic metals (Wang et al., arXiv:2504.07369, 2025)."], "caution": "Some of these results are doubtful; see the notes after them.", "values": {"formation_energy_eV_per_atom": -0.844, "energy_above_hull_meV_per_atom": 25, "band_gap_eV": 0.06, "gap_is_direct": false, "least_direct_gap_eV": 0.11, "density_g_per_cm3": 6.57, "volume_Å3_per_atom": 12.15, "magnetic_order": "ferrimagnetic", "kind_of_order_is_decided_in_this_method": true, "net_moment_μB_per_formula_unit": 2.0, "dimensions_of_bonding": 3, "is_polar": false, "nearest_neighbours_Å": {"Cu–O": 1.97, "Ru–O": 1.97, "Ag–O": 2.22}, "neighbours": {"Ag": "4 O (2 at 2.22 and 2 at 2.23 Å) [AgO₄ tetrahedron, angles 88 to 116°]", "Cu": "6 O (4 at 1.97 and 2 at 2.60 Å)", "Ru": "6 O at 1.97 Å [RuO₆ octahedron, angles 80 to 100°]", "O1": "2 Cu at 1.97 Å, 1 Ru at 1.97 Å and 1 Ag at 2.22 Å", "O2": "2 Ru at 1.97 Å (99° apart), 1 Ag at 2.23 Å and 1 Cu at 2.60 Å"}, "shortest_distances_of_other_pairs_Å": {"Cu–Cu": 2.82, "Ru–Ru": 3.0, "Cu–Ru": 3.25, "Ag–Ag": 3.27, "Ag–Cu": 3.42, "Ag–Ru": 3.61}, "lowest_mixture_of_other_formulas": [{"formula": "AgRuO3", "space_group": "R-3c", "share_of_atoms": 0.714, "formation_energy_eV_per_atom": -0.891, "structure_is_from": "our own calculations"}, {"formula": "CuO", "space_group": "C2/c", "share_of_atoms": 0.286, "formation_energy_eV_per_atom": -0.813, "structure_is_from": "the Materials Project"}], "energy_above_that_mixture_meV_per_atom": 25}, "structure": {"cell": {"a": 5.648, "b": 6.005, "c": 10.033}, "sites": [["Ag", "4e", 0, 0.25, 0.6678], ["Cu", "4c", 0.25, 0.25, 0.25], ["Ru", "4a", 0, 0, 0], ["O", "8h", 0, 0.0411, 0.1951], ["O", "8i", 0.2247, 0.25, 0.9914]], "relaxed_in": "r²SCAN+U (U = 3 eV on Cu)", "before_relaxation": {"source": "a calculated one from the Alexandria database", "space_group": "Imma", "cell": {"a": 5.705, "b": 6.166, "c": 10.027}, "sites": [["Ag", "4e", 0, 0.25, 0.6694], ["Cu", "4c", 0.25, 0.25, 0.25], ["Ru", "4a", 0, 0, 0], ["O", "8h", 0, 0.0477, 0.1987], ["O", "8i", 0.2189, 0.25, 0.9864]]}}, "notes_on_the_results": {"notes": ["Through its 4 O, Ag shares corners with 6 Cu and 6 Ru. Through its 6 O, Cu shares edges with 2 Cu and 4 Ru, and corners with 6 Ag. Through its 6 O, Ru shares edges with 4 Cu and 2 Ru, and corners with 6 Ag.", "Occupations of the d shells' natural orbitals, out of 1 for each spin, with U = 3 eV on Cu: Cu, majority 1.00 × 3, 0.98, 0.96 and minority 1.00 × 3, 0.98, 0.43.", "The electrons with a U may settle in several states, and this is the lowest that a search found in this cell.", "The band gap runs from the top of the valence bands at the zone-boundary point k = (0, 0, 1) in the majority spin to the bottom of the conduction bands at the zone-boundary point k = (0, 0, 1) in the other. The least direct gap within one spin lies at the zone-boundary point k = (0, 0, 1). Here k is in the reciprocal axes of the conventional cell.", "The crystal has moments on Ru, which has no U, and in our tests on such compounds so narrow a gap in r²SCAN+U was typically a seventh of HSE06's."]}, "run_times": {"relaxation_and_ground_state": ["The learned potential PET-MAD, first guess at the structure, which DFT may not use (14 atoms): 11 s on 4 vCPUs (Intel Xeon).", "r²SCAN+U single point, 9 runs (14 atoms): from 11 s (32 k-points, spin-polarised, light settings) to 25 s (180 k-points, spin-polarised, light settings) on 4 vCPUs (AMD EPYC), summing to 3.1 min.", "r²SCAN+U single point, 11 runs (spin-polarised): from 8 s (14 atoms, 6×6×6 k-mesh, light settings) to 62 s (28 atoms, 108 k-points, light settings) on 16 vCPUs (AMD EPYC), summing to 5.3 min.", "r²SCAN+U search for the lowest filling of the orbitals, 2 runs (14 atoms, 16 k-points, spin-polarised, light settings): 11 to 36 s each on 4 vCPUs (AMD EPYC).", "r²SCAN+U relaxation, 3 runs (spin-polarised): from 22 s (14 atoms, 240 k-points, 6 steps) to 60 s (28 atoms, 64 k-points, 6 steps) on 16 vCPUs (AMD EPYC), summing to 1.8 min.", "r²SCAN+U single point with band energies, 2 runs (14 atoms, 576 k-points, spin-polarised): 19 s (bands at 8 k-points) and 38 s (bands at 232 k-points) on 16 vCPUs (AMD EPYC).", "Together these used 2.4 vCPU-hours."]}}